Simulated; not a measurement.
{"title": "A matched pair for the selective deposition of Mo: Mo(CO)₆, with SiMe₃(NMe₂) as the inhibitor, on TiN(100) and on Al₂O₃", "precursor": "Mo(CO)₆ [hexacarbonylmolybdenum]", "inhibitor": "SiMe₃(NMe₂) [(dimethylamino)trimethylsilane]", "co-reactant": "H₂ [hydrogen]", "series": ["Selective deposition: each precursor, after SiMe₃(NMe₂) [(dimethylamino)trimethylsilane], on two surfaces. The first is bare TiN(100), and the second is amorphous Al₂O₃ with 7.2 OH per nm²", "Selective deposition: Mo(CO)₆ [hexacarbonylmolybdenum], after each inhibitor, on two surfaces. The first is bare TiN(100), and the second is amorphous Al₂O₃ with 7.2 OH per nm²"], "method": "Plane-wave PAW DFT, on periodic slabs. Learned potentials quenched any glass and proposed the poses and paths, and r²SCAN+rVV10 refined the lowest, so it gives the structures, bond lengths and charges. The other functionals' energies are single points on those structures, with hybrids only where the slab has a gap. A lower pose or path may exist, and only a few sorts of first reaction were searched. On a layer those were up to three sorts at what is left of the surface, and one attack on the inhibitor.", "known_errors": "Such calculations failed our test of whether they predict a measured selectivity. A kinetic rule, which we fixed beforehand, turned their energies into a call of growth on one surface, on the other, or with no selectivity. It was right for 22 of 50 published cases (44%), where always saying “no selectivity” is right for 25. Of the 25 selective cases it got 6 and had 3 backwards, and it called 9 of the other 25 selective. Where all the functionals agreed it was right for 19 of 38. On 24 further cases it got 11, as does that same guess. This tests the slabs, the energies and that rule together, and says nothing of any one energy's accuracy. The simpler comparisons of rates that are given here weren't tested themselves, and neither they nor the methods' agreement should be read as a forecast of whether or where a film grows. Each surface is one small, ideal patch, which is taken to stay as it is. A rate is that of the most reactive site that was found, however scarce, so a face with few such sites can seem as reactive as one with many. Steps, grain boundaries, dirt, later reactions, the precursor's decomposition in the gas and the growth of nuclei are left out, so a ratio of first steps' rates isn't a film's selectivity. This method's transition states missed our check against measurements: r²SCAN+rVV10 put 18 of 19, mostly of small molecules on silicon and metals, lower against the gas than experiments do, and was off by 0.38 eV on average (76% of their mean size, or 3.7 decades in a rate at 250 °C), and rev-vdW-DF2 by 0.30 eV (59%). A second check judged r²SCAN+rVV10's mean errors by pass marks that we fixed beforehand. Its measurements are mostly of small molecules, and its desorptions mostly of weakly bound ones, near 200 K. The 55 free-energy barriers to desorption from metals were 22% off, mostly too high, which passes, but is no better than guessing one value for all (rev-vdW-DF2 was 30% off, mostly too low, and misses). Without Au and Ag r²SCAN+rVV10's error is 32%, which would miss. The 31 on bare oxides and graphite were 18% off, which passes (rev-vdW-DF2 was 29% off, and misses). The 20 prefactors of desorption were 1.5 decades off, mostly too high, which only just passes, but is no better than guessing one value for all. The 16 free-energy barriers to a first reaction on metals were 26% off, mostly too low, which misses (rev-vdW-DF2 was 26% off, mostly too low, and misses). The 14 free-energy barriers to a layer's decomposition on metals were 51% off, mostly too high, which misses, and is no better than guessing one value for all (rev-vdW-DF2 was 50% off, and misses). The worst was four times too high, in a perfect layer that left its fragments no free site, and 3 more layers gave no value. The 10 chances that a precursor reacts at a collision were 4.2 decades off, too high in 8, which misses, and is no better than guessing one value for all (rev-vdW-DF2 was 4.0 decades off, too high in 8, and misses). About half of those references are our estimates from the dose that saturates a face, whereas the calculation is for its best site. The 12 chances that H₂ or CH₄ reacts at a collision with a metal were 1.6 decades off, too high in 12, which passes (rev-vdW-DF2 was 1.0 decades off, too high in 10, and passes). The 43 full layers' densities were 27% off, which misses. On metals the outcome was right for 42 of 43 molecules that react on heating, and 18 of 27 that leave whole, which misses. Another 5 of its slowest cases hadn't ended. No rate was checked for a precursor of Mo, Ru or Hf, on a native oxide, or for any precursor on a layer. The Al₂O₃ slab isn't in its lowest form. The values here count from the slab as it was prepared, unless they say otherwise.", "definitions": "Energies are electronic ones, in eV, with no zero-point term. A binding energy, a top and a reaction energy count from the surface and the molecule apart, and are negative where they lie lower. A reaction's top is its highest saddle, or what stands in for one, and its products may lie higher still. Its barrier is that top above the whole molecule's bound state, as it's given. No barrier was searched between that state and the gas or a path's start, so the desorption barrier is taken as the binding's size. A reaction's values are those of the site where its path was followed, and its product may lie lower at another. A table of the fastest reaction's rates takes each method's own fastest at each temperature. But on a layer each reaction's way in from the gas was followed too, and gives the top where it's the harder step. A layer's loss counts from the intact layer, with any co-reactant apart. It's that of one of the better-held molecules, so a weaker one may go sooner, and the last ones later. A method that has no value for it is given r²SCAN+rVV10's in the fates. Those and the uptakes are a freshly dosed layer's, before any co-reactant. A star marks what is bound to the surface, and ·H a molecule or ligand that has taken up a hydrogen.", "rates": {"about": "Rates are by transition-state theory, from each named method's energies on r²SCAN+rVV10's structures, with a value for each temperature. The spread is the range of the methods' logarithms. rev-vdW-DF2 and optB88-vdW are close kin, so their agreement shows little. Gases are ideal, with their translation, rigid rotation, symmetry number and spin. Calculated vibrations are r²SCAN+rVV10's harmonic ones, of the whole molecule and of the surface's light atoms that it engages. A small imaginary one counts as real, and any under 50 cm⁻¹ is raised to that. Estimated vibrations come from a rule of ours, which turns a gas's rigid motions into soft vibrations and is fitted to calculated ones, so their prefactors are only typical ones. On 919 calculated states, most of them outside that fit, it misses the free energy's thermal part by 12% on average (about 13-fold in a rate at 280 °C), and by far more with bulky ligands, so it's shifted to match a like calculated state where there is one. For a bulky precursor that is bonded or reacting on an insulator's layer, that shift instead comes from fits of ours to how tightly its structure is held, made on about 4,000 calculated states. With each face left out in turn, they miss those states' thermal part by 5% on average (about threefold in a rate at 250 °C). They're less sure in the most crowded states, and at a top that is no saddle. Every site is taken to cover 0.2 nm², to match the calculated one, to ignore its neighbours and to trap each molecule that strikes it while it's empty. Desorption follows from that by detailed balance. “At once” marks a constant over kT/h, about 10¹³ s⁻¹, where this theory fails and no spread is given. A reaction's rate is how fast an unreacted site is converted for good, if that were its only reaction. A product can fall back until its by-product leaves, or until a further step uses it up, which is assumed to take a second. Only the time that a site spends unreacted is counted, so a rate can exceed that step's. A layer's group that leaves as a molecule counts as lost only once it's in the gas. An H atom that splits off an arriving molecule on a metal is assumed not to return. The rate includes the wait for a molecule, so it can't exceed the collisions, and methods that all reach that limit may still differ on the barrier. Tunnelling, other conformers and a weakly bound molecule's free gliding are left out, so the spread isn't the whole error. These are single steps on an ideal face, and not rates of growth.", "celsius": [150, 250, 350], "pressures_Pa": {"precursor": 10, "inhibitor": 100, "co-reactant": 100}}, "surfaces": {"TiN(100)": {"is": "bare TiN(100)", "work_function_eV": {"r²SCAN+rVV10": 2.79}}, "Al₂O₃": {"is": "amorphous Al₂O₃ with 7.2 OH per nm²", "note": "This is one patch of 1.1 nm² of one glass, whose sites differ from each other and from other patches'.", "slab's_band_edges_from_the_vacuum_eV": {"r²SCAN+rVV10": {"highest_filled": -6.72, "lowest_empty": -2.14}, "HSE06-D3(BJ)": {"highest_filled": -7.6, "lowest_empty": -1.92}}}}, "precursor_on_the_clean_surfaces": {"TiN(100)": {"cell": "1.16 nm², 104 atoms before the gas, 3×3 k-points and 540 eV", "whole_molecule": {"held_by": "2 bonds between its C and the face's Ti and 4 bonds between its O and the face's Ti", "shortest_distances_Å": {"its C to the face's Ti": 2.12, "its O to the face's Ti": 2.11}, "its_most_stretched_bond": "Mo–C, by 9%", "bader_charge_of_the_bound_molecule_e": -1.31, "binding_energy_eV": {"r²SCAN+rVV10": -1.66, "rev-vdW-DF2": -1.1, "optB88-vdW": -1.33, "spread": "0.56 eV (34%)"}, "vibrations": "calculated", "desorption": {"log10_prefactor_per_second_at_250_C": 19.5, "log10_rate_constant_per_second": {"r²SCAN+rVV10": [0.3, 4.0, 6.5], "rev-vdW-DF2": [7.0, 9.4, 11.0], "optB88-vdW": [4.2, 7.2, 9.1], "spread": [6.7, 5.4, 4.5]}}}, "fastest_reaction_by_r²SCAN+rVV10_at_250_C": {"equation": "Mo(CO)₆ → Mo(CO)₅* + CO* (one of its paths)", "doubts": ["Some of these results are doubtful; see the notes after them."], "sort": "scission of its Mo–CO bond", "lengths_at_its_top_Å": {"Mo–C, parting": 2.5}, "bader_charge_of_the_gas's_atoms_at_its_end_e": -1.59, "reaction_energy_eV": {"r²SCAN+rVV10": -2.49, "rev-vdW-DF2": -1.81, "optB88-vdW": -2.11, "spread": "0.68 eV (27%)"}, "vibrations": "calculated", "log10_prefactor_per_second_at_250_C": 13.7, "notes_on_the_results": {"doubts": ["Its saddle is DFT's version of a proposed path's top, and wasn't joined to the reactants and the product, so a higher one may lie on the way.", "Its reaction energy is that of a lower form of the product, to which no way was calculated."]}}, "other_reactions": [{"equation": "Mo(CO)₆ → MoC₆O₆*, with new covalent bonds", "no_result": "DFT followed it, but its top, its product or its rate was unsound, so its values are left out. As calculated it wasn't clearly faster than those that are given, though it might be."}, {"equation": "Mo(CO)₆ → Mo(CO)₅* + CO* (one of its paths)", "doubts": ["Some of these results are doubtful; see the notes after them."], "r²SCAN+rVV10": {"reaction_energy_eV": -2.49}, "notes_on_the_results": {"doubts": ["Its saddle is very loose, or another motion's.", "Its reaction energy is that of a lower form of the product, to which no way was calculated."]}}]}, "Al₂O₃": "It isn't given here."}, "inhibitor_on_the_clean_surfaces": {"TiN(100)": {"cell": "1.16 nm², 104 atoms before the gas, 3×3 k-points and 510 eV", "whole_molecule": {"held_by": "1 bond between its N and the face's Ti", "shortest_distances_Å": {"its N to the face's Ti": 2.53}, "its_most_stretched_bond": "Si–N, by 3%", "bader_charge_of_the_bound_molecule_e": -0.07, "binding_energy_eV": {"r²SCAN+rVV10": -1.21, "rev-vdW-DF2": -0.98, "optB88-vdW": -1.16, "spread": "0.23 eV (19%)"}, "vibrations": "calculated", "desorption": {"log10_prefactor_per_second_at_250_C": 19.3, "log10_rate_constant_per_second": {"r²SCAN+rVV10": [6.1, 8.7, 10.4], "rev-vdW-DF2": [8.9, 10.9, 12.2], "optB88-vdW": [6.8, 9.2, 10.8], "spread": [2.8, 2.2, 1.8]}}}, "fastest_reaction_by_r²SCAN+rVV10_at_250_C": {"equation": "SiMe₃(NMe₂) → C₅H₁₄NSi* + H*, by C–H scission, on the face's metal atoms", "doubts": ["Some of these results are doubtful; see the notes after them."], "sort": "scission of one of its C–H bonds on the face's metal atoms", "lengths_at_its_top_Å": {"C–H, parting": 1.67}, "bader_charge_of_the_gas's_atoms_at_its_end_e": -1.1, "vibrations": "calculated", "log10_prefactor_per_second_at_250_C": 12.3, "notes_on_the_results": {"doubts": ["By r²SCAN+rVV10 at 250 °C its H could return within a second, so its rate holds only if that H is carried off."]}}, "other_reactions": [{"equation": "SiMe₃(NMe₂) → C₅H₁₄NSi* + H*, by C–H scission, with the H going to the face's N", "notes_on_the_results": {"doubts": ["At 250 °C its product mostly falls back."]}}, {"equation": "SiMe₃(NMe₂) → SiMe₃* + NMe₂*", "notes_on_the_results": {"doubts": ["At 250 °C its product mostly falls back."]}}]}, "Al₂O₃": {"cell": "1.11 nm², 111 atoms before the gas, 1×1 k-points and 540 eV", "whole_molecule": {"held_by": "1 bond between its N and the face's Al", "shortest_distances_Å": {"its N to the face's Al": 2.11}, "its_most_stretched_bond": "Si–N, by 6%", "bader_charge_of_the_bound_molecule_e": 0.01, "binding_energy_eV": {"r²SCAN+rVV10": -1.18, "rev-vdW-DF2": -1.04, "optB88-vdW": -1.27, "HSE06-D3(BJ)": -1.15, "ωB97M-V": -1.3, "spread": "0.26 eV (22%)"}, "vibrations": "calculated", "desorption": {"log10_prefactor_per_second_at_250_C": 20.1, "log10_rate_constant_per_second": {"r²SCAN+rVV10": [7.9, 10.2, 11.8], "rev-vdW-DF2": [9.6, 11.6, 12.9], "optB88-vdW": [6.8, 9.4, 11.1], "HSE06-D3(BJ)": [8.2, 10.5, 12.0], "ωB97M-V": [6.4, 9.1, 10.8], "spread": [3.2, 2.5, 2.1]}}}, "fastest_reaction_by_r²SCAN+rVV10_at_250_C": {"equation": "O–H* + SiMe₃(NMe₂) → O–SiMe₃* + HNMe₂", "doubts": ["Some of these results are doubtful; see the notes after them."], "sort": "exchange of its NMe₂ with the face's O–H", "lengths_at_its_top_Å": {"O–H, parting": 1.99, "H–N, forming": 1.04, "Si–O, forming": 2.71}, "reaction_energy_with_the_by_product_in_the_gas_eV": {"r²SCAN+rVV10": -1.04, "rev-vdW-DF2": -0.95, "optB88-vdW": -1.1, "HSE06-D3(BJ)": -1.12, "ωB97M-V": -1.07, "spread": "0.17 eV (16%)"}, "desorption_barrier_of_the_by_product_eV": {"r²SCAN+rVV10": 0.86, "rev-vdW-DF2": 0.82, "optB88-vdW": 0.94, "HSE06-D3(BJ)": 0.86, "ωB97M-V": 0.81, "spread": "0.13 eV (15%)"}, "vibrations": "calculated", "log10_prefactor_per_second_at_250_C": 13.1, "notes_on_the_results": {"doubts": ["Its saddle is very loose, or another motion's."]}}, "other_reactions": [{"equation": "SiMe₃(NMe₂) → SiMe₃* + NMe₂*", "notes_on_the_results": {"doubts": ["At 250 °C its product mostly falls back."]}}]}}, "inhibitor_layers": {"TiN(100)": {"form": "a layer of SiC₅H₁₄N from SiMe₃(NMe₂), held by C–Ti and N–Ti bonds (SiMe₃(NMe₂) → SiC₅H₁₄N* + ½ H₂)", "doubts": ["Some of these results are doubtful; see the notes after them."], "molecules_in_the_cell": 4, "molecules_per_nm2": 2.2, "height_Å": 5.5, "bonds_to_the_face": {"C–Ti": {"for_each_molecule": 1.0, "mean_Å": 2.22}, "N–Ti": {"for_each_molecule": 1.0, "mean_Å": 2.41}}, "share_of_the_face_hidden_from_above": 0.92, "widest_opening_from_above_Å": 1.5, "widest_opening_with_one_missing_Å": 5.3, "energy_of_adding_the_first_eV": {"r²SCAN+rVV10": -0.99, "rev-vdW-DF2": -0.67, "optB88-vdW": -0.88, "spread": "0.32 eV (32%)"}, "notes_on_the_results": {"doubts": ["By r²SCAN+rVV10 this form wouldn't be taken up in 100 s at 100 Pa and then stay for a second, between 100 and 300 °C, so the layer may not form.", "The program warned of the cell with 1 molecule (density in vacuum).", "The program warned of the cell with 2 molecules (density in vacuum).", "The program warned of the cell with 3 molecules (density in vacuum).", "The program warned of the cell with 4 molecules (density in vacuum).", "The program warned of the cell with 5 molecules (density in vacuum).", "The program warned of the layer with a hole (density in vacuum)."]}}, "Al₂O₃": {"form": "a layer of SiC₃H₉ from SiMe₃(NMe₂), held by Si–O bonds, in place of some of the face's H (SiMe₃(NMe₂) + H* → SiC₃H₉* + C₂H₇N)", "molecules_in_the_cell": 3, "molecules_per_nm2": 2.7, "height_Å": 3.8, "bonds_to_the_face": {"Si–O": {"for_each_molecule": 1.0, "mean_Å": 1.63}}, "share_of_the_face_hidden_from_above": 0.8, "widest_opening_from_above_Å": 3.7, "widest_opening_with_one_missing_Å": 4.5, "face's_protons_left_in_the_cell": {"O–H": 5}, "energy_of_adding_the_first_eV": {"r²SCAN+rVV10": -1.11, "rev-vdW-DF2": -0.98, "optB88-vdW": -1.13, "HSE06-D3(BJ)": -1.21, "ωB97M-V": -1.12, "spread": "0.23 eV (21%)"}, "loss_by_heat": {"equation": "C₃H₉OSi* + H* → C₃H₁₀OSi", "note": "In r²SCAN+rVV10 its top is crossed far faster than this, and the rate is set by the escape of what leaves.", "reaction_energy_with_the_by_product_adsorbed_eV": {"r²SCAN+rVV10": 0.43, "rev-vdW-DF2": 0.39, "optB88-vdW": 0.38, "HSE06-D3(BJ)": 0.45, "ωB97M-V": 0.38, "spread": "0.07 eV (16%)"}, "reaction_energy_with_the_by_product_in_the_gas_eV": {"r²SCAN+rVV10": 1.61, "rev-vdW-DF2": 1.56, "optB88-vdW": 1.82, "HSE06-D3(BJ)": 1.65, "ωB97M-V": 1.65, "spread": "0.26 eV (16%)"}, "vibrations": "calculated", "log10_rate_per_molecule_per_second": {"r²SCAN+rVV10": [0.8, 4.3, 6.6], "rev-vdW-DF2": [1.3, 4.7, 7.0], "optB88-vdW": [-1.7, 2.3, 5.0], "HSE06-D3(BJ)": [0.3, 3.9, 6.3], "ωB97M-V": [0.2, 3.8, 6.3], "spread": [3.0, 2.4, 2.0]}}, "loss_by_H₂": {"equation": "C₃H₉OSi* + H₂ → C₃H₁₀OSi + H*", "reaction_energy_with_the_by_product_in_the_gas_eV": {"r²SCAN+rVV10": 2.01, "rev-vdW-DF2": 1.84, "optB88-vdW": 2.13, "HSE06-D3(BJ)": 1.99, "ωB97M-V": 2.03, "spread": "0.29 eV (14%)"}, "vibrations": "calculated", "log10_rate_per_molecule_per_second": {"r²SCAN+rVV10": [-19.6, -15.1, -12.1], "rev-vdW-DF2": [-19.2, -14.9, -11.9], "optB88-vdW": [-20.4, -15.8, -12.7], "HSE06-D3(BJ)": [-19.1, -14.8, -11.8], "ωB97M-V": [-21.3, -16.5, -13.3], "spread": [2.2, 1.7, 1.5]}}}}, "precursor_on_a_full_layer": {"TiN(100)": "It wasn't calculated, since this layer isn't shown to stay at any of these temperatures, by any of the methods.", "Al₂O₃": {"note": "These take the layer as given, though r²SCAN+rVV10 doesn't show it to stay at 150 or 250 or 350 °C.", "cell": "1.11 nm², with 147 atoms in the slab and its layer, 1×1 k-points and a cutoff of 540 eV", "not_searched": ["No attack on the inhibitor was searched, since none of the usual sorts suits it and this precursor."], "whole_molecule": {"held_by": "hydrogen bonding of its O to the face's H", "shortest_distances_Å": {"its O to the face's H": 2.19}, "height_of_its_Mo_above_the_undisturbed_layer's_highest_heavy_atom_Å": 1.5, "bader_charge_of_the_bound_molecule_e": -0.03, "binding_energy_eV": {"r²SCAN+rVV10": -0.63, "rev-vdW-DF2": -0.53, "optB88-vdW": -0.83, "HSE06-D3(BJ)": -0.71, "ωB97M-V": -0.67, "spread": "0.30 eV (48%)"}, "vibrations": "estimated", "desorption": {"log10_prefactor_per_second_at_250_C": 16.4, "log10_rate_constant_per_second": {"r²SCAN+rVV10": [10.3, 11.5, 12.3], "rev-vdW-DF2": [11.4, 12.4, 13.0], "optB88-vdW": [7.9, 9.6, 10.6], "HSE06-D3(BJ)": [9.3, 10.7, 11.6], "ωB97M-V": [9.7, 11.0, 11.9], "spread": [3.5, 2.8, 2.4]}}}}}, "precursor_on_a_layer_with_one_molecule_missing": {"TiN(100)": "It wasn't calculated, since this layer isn't shown to stay at any of these temperatures, by any of the methods.", "Al₂O₃": {"note": "These take the layer as given, though r²SCAN+rVV10 doesn't show it to stay at 150 or 250 or 350 °C.", "cell": "1.11 nm², with 135 atoms in the slab and its layer, 1×1 k-points and a cutoff of 540 eV", "not_searched": ["No attack on the inhibitor was searched, since none of the usual sorts suits it and this precursor."], "whole_molecule": {"held_by": "hydrogen bonding of its O to the face's H", "shortest_distances_Å": {"its O to the face's H": 2.27}, "height_of_its_Mo_above_the_undisturbed_layer's_highest_heavy_atom_Å": 0.0, "bader_charge_of_the_bound_molecule_e": -0.04, "binding_energy_eV": {"r²SCAN+rVV10": -0.69, "rev-vdW-DF2": -0.5, "optB88-vdW": -0.86, "HSE06-D3(BJ)": -0.75, "ωB97M-V": -0.75, "spread": "0.36 eV (52%)"}, "vibrations": "estimated", "desorption": {"log10_prefactor_per_second_at_250_C": 16.4, "log10_rate_constant_per_second": {"r²SCAN+rVV10": [9.5, 10.9, 11.7], "rev-vdW-DF2": [11.8, 12.7, "at once"], "optB88-vdW": [7.6, 9.3, 10.4], "HSE06-D3(BJ)": [8.9, 10.3, 11.3], "ωB97M-V": [8.8, 10.3, 11.2], "spread": [4.2, 3.4, null]}}}, "fastest_reaction_by_r²SCAN+rVV10_at_250_C": {"equation": "Mo(CO)₆ → Mo(CO)₅* + CO", "sort": "loss of its CO to the gas", "lengths_at_its_top_Å": {"Mo–C, parting": 2.8, "Mo–O, forming": 2.81}, "reaction_energy_with_the_by_product_in_the_gas_eV": {"r²SCAN+rVV10": 0.04, "rev-vdW-DF2": 0.24, "optB88-vdW": -0.11, "HSE06-D3(BJ)": 0.02, "ωB97M-V": -0.09, "spread": "0.35 eV"}, "desorption_barrier_of_the_by_product_eV": {"r²SCAN+rVV10": 0.3, "rev-vdW-DF2": 0.27, "optB88-vdW": 0.38, "HSE06-D3(BJ)": 0.33, "ωB97M-V": 0.31, "spread": "0.11 eV (37%)"}, "vibrations": "calculated and estimated", "log10_prefactor_per_second_at_250_C": 11.4}}}, "comparison": {"about": "These are calculated steps on ideal slabs, and no forecast of whether or where a film grows, even where the methods agree. A rule that we built on such steps called 22 of 50 published cases of selective deposition rightly (44%), where always saying “no selectivity” gets 25. What follows comes from the same states as the rates above. The precursor's uptake is how often an empty site gains it for at least a second. Where the bound molecule stays that long, every collision is assumed to count, less any that a calculated saddle before that state turns back. Otherwise it's the collisions times the chance of its likeliest reaction that leaves its central atom there. It has a range where a product can fall back or carry that atom off, or where the whole molecule, if it ignored its neighbours, would fill most sites but leaves within a second, as the further step that uses that state up takes a second or no time. Where r²SCAN+rVV10 has a by-product leave within that second, its calculated exit is the further step, and gives no range. By our own criterion the inhibitor stays where a lone molecule takes the layer's form within 100 s at 100 Pa, and then can't return to the gas within a second. A form that loses an H to a metal, or an acidic one to a bare metallic nitride's N or a metal's adsorbed O (whose hop to the metal is assumed), stays instead unless it's over 0.2 eV uphill in free energy, with that H adsorbed or gone as H₂ at 0.1 Pa, and always where we lack the H's energy. The layer is then taken to be complete, unless heat removes one of its molecules, or takes one over the top of a scission on a metal (other than a β hydrogen's), within a second, which may only thin it, and the precursor then has no rate. Nor has it where a form that wouldn't last crosses such a top, or loses one of two fragments other than H, sooner than it returns to the gas. Otherwise, where no form stays the surface is taken to be clean, though a few molecules may still break there, and where only another form does, whose layer wasn't calculated, the precursor has no rate. A layer is full by our own cut-off on what a further molecule gains, and a missing molecule's site is as it was before the inhibitor came. Further bonds, cross-links and reactions of a molecule's leftover ligands are left out, and only a few sorts of loss were searched. A form that has given off a by-product is assumed not to return, though on a hydroxylated oxide it might, by taking a neighbouring OH's proton.", "the_inhibitor's_fate": {"TiN(100)": {"r²SCAN+rVV10": ["reacts too slowly to stay", "reacts too slowly to stay", "reacts too slowly to stay"], "rev-vdW-DF2": ["reacts too slowly to stay", "reacts too slowly to stay", "reacts too slowly to stay"], "optB88-vdW": ["reacts too slowly to stay", "reacts too slowly to stay", "reacts too slowly to stay"]}, "Al₂O₃": {"r²SCAN+rVV10": ["thins or decomposes", "thins or decomposes", "thins or decomposes"], "rev-vdW-DF2": ["thins or decomposes", "thins or decomposes", "thins or decomposes"], "optB88-vdW": ["stays", "thins or decomposes", "thins or decomposes"], "HSE06-D3(BJ)": ["thins or decomposes", "thins or decomposes", "thins or decomposes"], "ωB97M-V": ["thins or decomposes", "thins or decomposes", "thins or decomposes"]}}, "at_250_C": {"the inhibitor": "By r²SCAN+rVV10, on TiN(100) the inhibitor reacts too slowly to stay, and on Al₂O₃ it thins or decomposes. On TiN(100) the inhibitor would react in about 10^4.5 s, so a longer dose or a slightly lower barrier would leave some of it. On Al₂O₃ heat removes a better-held molecule of the layer in about 10^-4 s (C₃H₉OSi* + H* → C₃H₁₀OSi, +1.6 eV). What that leaves can differ from the calculated gap."}}}